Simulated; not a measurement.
{"material": "amorphous SiO₂/largely crystalline HfO₂ with an oxide layer of 50% Mo and 50% Yb", "family": "dipole layers between amorphous silica and largely crystalline hafnia", "design": {"dopant": "Yb", "codopant": "Mo", "share": 50}, "added_cations_1e14_per_cm2": {"Mo": 3.63, "Yb": 3.63}, "method": "Learned potentials made this structure. NEP89 quenched the two films, and PET-MAD relaxed them, and then, with every mass set to 25 u, melted the middle of the stack at 5000 K, held it at 3200 K for 4.5 ps, cooled it to 1400 K in 9 ps and then to 100 K, and relaxed it. r²SCAN in VASP at 420 eV (PAW, Γ point, dipole correction) then relaxed it for up to 12 steps, towards 0.12 eV/Å. Atoms tagged 0 stayed where the potentials put them, and those tagged 2 moved as one body. A threshold shift is the vacuum step of a blank, which is the same stack with a layer of HfO₂, less this stack's. The learned potential is poor for open 4f shells, so it melted Lu in place of Yb, and only the DFT relaxation tells the two apart. There Yb is trivalent, with its 4f electrons held in the core, so their levels are left out of the gap. Our DFT code has no PAW file of Eu, Gd or Yb with 4f in the core, so VASP calculated these cells. The undoped ones are our DFT code's.", "check_against_measurements": "This method missed its check: for six elements, differences between mean shifts were 0.32 V off, where 0.25 was allowed and predicting no change gives 0.44. That supports a large change's direction, and not its size. The other quantities are unchecked. No measured shift was compared for Mo. No measured shift was compared for Yb.", "limits": "There is no silicon channel, gate metal or fixed charge, and the layer was put at the interface by hand. The potentials have no explicit long-range electrostatics. PET-MAD's energies favour large dipoles more than r²SCAN's do, so it probably exaggerates differences between layers. The slab's free faces can set its gap. The melt's height is fixed by an assumed volume for each oxide, which the added thickness mostly repeats.", "note": "This is one small glass. Its step scatters from glass to glass by 0.6 to 1.2 V, depending on the layer, so only the mean of many is a prediction. A state's shares are of its weight inside VASP's PAW spheres, and another division would give other shares.", "zero_of_the_shifts": "The blank only adds HfO₂ to HfO₂, which should shift nothing, yet its vacuum step lies 0.26 ± 0.05 V from that of the stack with no layer, for an unknown cause. So the zero of these shifts is unsure by about that much, and those from the blank were mostly more negative than the measured ones. This layer's mean shift is negative from the blank and positive from the stack with no layer, so the calculation doesn't show which way it moves a threshold.", "threshold_shift_of_all_cells_V": {"mean": -0.118, "standard_error": 0.078, "cells": 128, "mean_from_the_stack_with_no_layer": 0.147}, "r2SCAN": {"vacuum_step_hafnia_less_silica_eV": -2.048, "slab_gap_eV": 1.858, "highest_filled_state_shares": {"O": 0.93, "Si": 0.0, "Hf": 0.06, "Yb": 0.01, "Mo": 0.01}, "lowest_empty_state_shares": {"O": 0.23, "Si": 0.0, "Hf": 0.03, "Yb": 0.04, "Mo": 0.69}, "threshold_shift_V": 0.19, "largest_force_left_eV_per_angstrom": 0.112, "dopants": {"Mo": {"effective_coordination_number": 4.21, "oxygen_bond_angstrom": 1.821, "share_of_its_oxygens_on_Si": 0.05, "share_of_its_oxygens_on_Hf": 0.6}, "Yb": {"effective_coordination_number": 5.21, "oxygen_bond_angstrom": 2.188, "share_of_its_oxygens_on_Si": 0.17, "share_of_its_oxygens_on_Hf": 0.61}}, "Si_O_Si_bridges": 46, "oxygens_on_one_Si": 4, "O_O_bonds": 0}, "structure_from_the_learned_potentials": {"cell_angstrom": [10.5, 10.5, 30.0], "elements": "O O Si O Si O O O O O Si Si O O O O O O O Si O O Si O O O O O Si O O O O Si O Si O Si O O Si O O O Si O O O Si O Si Si Si Si Si O O O O O O O O O Si Si Si Si O Si O Si Hf O O O Hf Hf O O O O O O Hf Hf O O O O O O O O O O O O O O O Hf Hf O O Hf Hf O O Hf Hf O O O Hf O O Hf Hf Hf O Hf O O O O O Hf O O Hf Hf O Hf O O O O Hf Hf O O Hf Hf O O Yb O O Yb O Mo O O Yb Yb O O O Mo O O O O O Mo Mo O O O", "tags": "00010011011110000011101100110101000001010110010010111111110011111000000011221221212122212111122122222211211112222122112211212112221121111212111211111111111111111111111111", "positions_angstrom": [[3.497, 2.172, 6.367], [4.709, 10.22, 8.694], [0.591, 2.062, 8.729], [7.437, 2.571, 9.357], [2.102, 1.363, 6.377], [1.678, 7.81, 5.27], [0.838, 2.152, 10.337], [4.02, 4.406, 12.805], [9.574, 1.588, 8.386], [8.648, 0.583, 10.634], [6.962, 4.024, 9.836], [9.369, 5.273, 11.606], [5.662, 3.938, 10.799], [1.025, 2.388, 5.712], [9.637, 4.157, 6.46], [4.038, 8.484, 5.922], [7.383, 0.137, 8.336], [5.687, 0.768, 6.527], [4.752, 8.504, 10.697], [4.231, 4.545, 11.191], [10.22, 6.026, 10.406], [10.448, 8.305, 9.002], [4.582, 1.014, 9.67], [8.116, 4.655, 10.744], [1.365, 6.654, 7.65], [8.922, 6.267, 8.081], [8.206, 7.701, 10.276], [2.33, 7.823, 9.922], [2.509, 8.99, 6.028], [8.582, 9.207, 12.447], [2.26, 10.498, 5.502], [3.035, 3.671, 10.52], [4.19, 7.248, 8.298], [8.236, 1.189, 9.204], [9.948, 6.637, 5.735], [6.011, 10.142, 7.669], [7.526, 5.428, 6.04], [3.892, 7.414, 9.876], [5.747, 3.474, 6.442], [5.176, 9.905, 12.911], [4.978, 2.168, 6.982], [8.774, 6.485, 12.543], [10.085, 4.182, 12.513], [4.911, 2.234, 8.625], [9.001, 5.64, 6.589], [6.503, 7.631, 12.4], [5.216, 6.1, 6.402], [1.629, 1.094, 7.926], [3.581, 3.039, 13.572], [0.963, 3.523, 8.089], [5.118, 8.422, 12.282], [9.44, 7.066, 9.409], [5.694, 0.886, 12.523], [2.307, 2.313, 10.984], [8.044, 7.782, 11.914], [4.117, 6.029, 10.646], [3.937, 7.622, 13.052], [2.253, 2.414, 12.656], [6.573, 4.87, 8.495], [2.074, 9.091, 7.58], [8.125, 2.467, 17.183], [5.624, 1.031, 10.898], [7.259, 1.016, 12.848], [3.15, 1.067, 10.411], [8.622, 0.324, 12.241], [6.244, 4.941, 6.888], [4.938, 7.596, 6.93], [1.471, 7.997, 8.575], [6.199, 8.6, 7.202], [1.042, 6.544, 6.051], [1.518, 5.007, 5.767], [0.704, 3.779, 6.487], [1.231, 6.093, 19.004], [4.681, 10.348, 21.079], [6.396, 6.41, 22.915], [9.896, 3.887, 22.726], [4.605, 1.22, 19.128], [8.146, 5.294, 23.208], [8.141, 9.174, 24.661], [8.096, 7.941, 20.213], [6.396, 3.885, 22.724], [8.124, 5.141, 21.039], [2.895, 6.409, 22.917], [9.879, 5.007, 19.129], [4.645, 5.295, 23.207], [1.144, 0.047, 23.193], [8.148, 6.735, 24.728], [8.185, 2.601, 20.735], [9.894, 1.166, 22.907], [6.226, 2.347, 18.789], [10.186, 2.379, 18.609], [10.494, 7.555, 20.118], [6.349, 5.04, 19.174], [4.643, 9.175, 24.665], [4.645, 6.734, 24.73], [6.045, 7.813, 15.652], [6.392, 9.138, 22.712], [4.643, 3.921, 24.676], [9.895, 6.412, 22.906], [4.643, 1.479, 24.722], [9.896, 9.141, 22.71], [6.396, 7.884, 24.298], [3.127, 3.794, 17.101], [6.323, 3.853, 15.595], [2.895, 9.135, 22.711], [6.445, 9.171, 20.568], [6.436, 3.54, 20.573], [2.808, 2.416, 18.838], [4.512, 5.217, 17.13], [1.144, 5.295, 23.206], [9.896, 7.882, 24.292], [1.146, 3.921, 24.678], [1.144, 1.478, 24.724], [2.996, 10.162, 19.051], [2.895, 7.884, 24.298], [2.894, 1.162, 22.906], [1.189, 5.011, 21.002], [8.058, 6.106, 19.23], [9.895, 2.628, 24.305], [6.395, 2.628, 24.304], [4.555, 5.035, 21.043], [9.801, 3.842, 17.233], [8.144, 3.921, 24.68], [6.513, 7.262, 18.194], [2.893, 3.885, 22.722], [4.153, 7.929, 17.884], [2.98, 3.314, 15.033], [4.643, 0.046, 23.192], [1.14, 6.734, 24.728], [6.394, 1.162, 22.909], [2.488, 9.071, 17.178], [2.865, 3.671, 20.652], [8.145, 1.479, 24.726], [3.171, 8.924, 20.66], [4.613, 2.459, 20.738], [1.012, 0.056, 17.246], [7.584, 9.704, 16.946], [1.144, 9.174, 24.664], [9.918, 3.522, 20.645], [8.145, 0.048, 23.192], [1.201, 4.615, 17.236], [2.969, 4.921, 18.989], [4.576, 6.324, 19.164], [2.895, 2.628, 24.302], [4.762, 1.953, 13.324], [2.679, 7.165, 19.99], [6.404, 5.861, 16.394], [1.057, 7.138, 13.215], [1.885, 9.697, 12.54], [1.21, 0.971, 19.273], [6.497, 1.125, 15.578], [6.362, 2.424, 16.634], [5.902, 10.057, 18.883], [8.362, 5.386, 17.195], [9.441, 0.686, 17.083], [0.235, 2.644, 13.69], [1.088, 9.929, 20.989], [2.297, 8.8, 15.231], [9.76, 10.055, 19.099], [2.233, 8.322, 13.478], [4.579, 9.969, 16.601], [9.835, 0.976, 13.03], [4.999, 7.793, 20.594], [8.214, 10.188, 21.134], [1.13, 2.429, 20.896], [5.943, 8.934, 17.045], [9.764, 9.094, 20.583], [4.509, 2.19, 17.104], [1.335, 7.566, 17.703], [10.225, 2.546, 15.745]]}, "structure_after_r2SCAN": {"cell_angstrom": [10.5, 10.5, 30.0], "elements": "O O Si O Si O O O O O Si Si O O O O O O O Si O O Si O O O O O Si O O O O Si O Si O Si O O Si O O O Si O O O Si O Si Si Si Si Si O O O O O O O O O Si Si Si Si O Si O Si Hf O O O Hf Hf O O O O O O Hf Hf O O O O O O O O O O O O O O O Hf Hf O O Hf Hf O O Hf Hf O O O Hf O O Hf Hf Hf O Hf O O O O O Hf O O Hf Hf O Hf O O O O Hf Hf O O Hf Hf O O Yb O O Yb O Mo O O Yb Yb O O O Mo O O O O O Mo Mo O O O", "tags": "00010011011110000011101100110101000001010110010010111111110011111000000011221221212122212111122122222211211112222122112211212112221121111212111211111111111111111111111111", "positions_angstrom": [[3.497, 2.172, 6.367], [4.709, 10.22, 8.694], [0.591, 2.062, 8.729], [7.44, 2.567, 9.378], [2.102, 1.363, 6.377], [1.678, 7.81, 5.27], [0.829, 2.145, 10.332], [3.988, 4.386, 12.751], [9.574, 1.588, 8.386], [8.666, 0.57, 10.627], [6.963, 4.024, 9.833], [9.373, 5.277, 11.583], [5.659, 3.925, 10.789], [1.025, 2.388, 5.712], [9.637, 4.157, 6.46], [4.038, 8.484, 5.922], [7.383, 0.137, 8.336], [5.687, 0.768, 6.527], [4.765, 8.502, 10.676], [4.224, 4.535, 11.14], [10.219, 6.026, 10.388], [10.448, 8.305, 9.002], [4.594, 1.01, 9.661], [8.104, 4.669, 10.747], [1.365, 6.654, 7.65], [8.922, 6.267, 8.081], [8.196, 7.696, 10.263], [2.331, 7.81, 9.92], [2.509, 8.99, 6.028], [8.566, 9.19, 12.444], [2.26, 10.498, 5.502], [3.037, 3.658, 10.455], [4.19, 7.248, 8.298], [8.236, 1.189, 9.204], [9.948, 6.637, 5.735], [6.011, 10.142, 7.669], [7.526, 5.428, 6.04], [3.893, 7.414, 9.865], [5.747, 3.474, 6.442], [5.179, 9.892, 12.902], [4.978, 2.168, 6.982], [8.775, 6.481, 12.532], [10.104, 4.175, 12.468], [4.911, 2.234, 8.625], [9.001, 5.64, 6.589], [6.491, 7.609, 12.38], [5.216, 6.1, 6.402], [1.629, 1.094, 7.926], [3.558, 3.003, 13.482], [0.963, 3.523, 8.089], [5.111, 8.414, 12.263], [9.439, 7.071, 9.396], [5.707, 0.87, 12.513], [2.317, 2.295, 10.913], [8.032, 7.77, 11.896], [4.122, 6.023, 10.621], [3.894, 7.624, 12.99], [2.276, 2.354, 12.567], [6.573, 4.87, 8.495], [2.074, 9.091, 7.58], [8.05, 2.469, 16.97], [5.627, 1.017, 10.894], [7.274, 1.006, 12.828], [3.152, 1.042, 10.375], [8.632, 0.304, 12.225], [6.244, 4.941, 6.888], [4.938, 7.596, 6.93], [1.471, 7.997, 8.575], [6.199, 8.6, 7.202], [1.042, 6.544, 6.051], [1.518, 5.007, 5.767], [0.704, 3.779, 6.487], [1.104, 6.109, 18.71], [4.57, 10.352, 20.772], [6.277, 6.402, 22.59], [9.777, 3.879, 22.4], [4.482, 1.215, 18.856], [8.026, 5.286, 22.882], [8.022, 9.166, 24.336], [7.96, 7.949, 19.906], [6.276, 3.877, 22.398], [7.984, 5.155, 20.735], [2.776, 6.401, 22.592], [9.748, 5.031, 18.854], [4.526, 5.287, 22.882], [1.025, 0.039, 22.868], [8.029, 6.727, 24.402], [8.076, 2.631, 20.46], [9.775, 1.158, 22.582], [6.135, 2.307, 18.55], [10.094, 2.435, 18.392], [10.345, 7.554, 19.784], [6.229, 5.028, 18.869], [4.524, 9.166, 24.34], [4.526, 6.726, 24.405], [5.885, 7.78, 15.373], [6.273, 9.13, 22.387], [4.524, 3.913, 24.351], [9.776, 6.404, 22.58], [4.524, 1.471, 24.397], [9.776, 9.133, 22.385], [6.277, 7.876, 23.973], [3.003, 3.788, 16.895], [6.22, 3.825, 15.36], [2.776, 9.127, 22.386], [6.324, 9.179, 20.258], [6.326, 3.542, 20.277], [2.684, 2.411, 18.574], [4.381, 5.213, 16.872], [1.025, 5.287, 22.881], [9.776, 7.874, 23.967], [1.027, 3.913, 24.353], [1.025, 1.47, 24.399], [2.866, 10.169, 18.773], [2.776, 7.876, 23.973], [2.775, 1.154, 22.581], [1.064, 5.008, 20.698], [7.925, 6.11, 18.94], [9.776, 2.62, 23.98], [6.276, 2.619, 23.978], [4.436, 5.046, 20.742], [9.681, 3.866, 17.006], [8.024, 3.912, 24.355], [6.372, 7.247, 17.898], [2.774, 3.877, 22.397], [4.003, 7.933, 17.628], [2.828, 3.276, 14.886], [4.524, 0.038, 22.866], [1.021, 6.726, 24.402], [6.275, 1.154, 22.584], [2.366, 9.087, 16.9], [2.741, 3.665, 20.357], [8.025, 1.471, 24.401], [3.084, 8.902, 20.342], [4.487, 2.474, 20.444], [0.901, 0.083, 16.974], [7.454, 9.643, 16.661], [1.024, 9.165, 24.339], [9.82, 3.523, 20.333], [8.025, 0.04, 22.867], [1.078, 4.621, 16.996], [2.843, 4.925, 18.72], [4.443, 6.31, 18.875], [2.776, 2.62, 23.976], [4.76, 1.941, 13.298], [2.543, 7.154, 19.717], [6.279, 5.842, 16.133], [1.052, 6.945, 13.023], [1.718, 9.531, 12.225], [1.083, 0.978, 18.996], [6.426, 1.094, 15.398], [6.276, 2.414, 16.43], [5.762, 10.05, 18.587], [8.233, 5.382, 16.938], [9.352, 0.699, 16.712], [0.291, 2.622, 13.593], [0.924, 9.94, 20.684], [2.083, 8.853, 14.969], [9.637, 10.056, 18.775], [2.127, 8.242, 13.255], [4.431, 9.957, 16.291], [9.845, 0.925, 13.05], [4.878, 7.809, 20.271], [8.086, 10.197, 20.812], [1.029, 2.432, 20.631], [5.8, 8.917, 16.756], [9.635, 9.105, 20.26], [4.411, 2.201, 16.874], [1.214, 7.582, 17.424], [10.16, 2.509, 15.591]]}, "run_times": ["melt and quench of 2 cells with the learned potential PET-MAD, 64 runs (170 atoms): 2,215 to 4,688 s each on 4 vCPUs (AMD EPYC, Intel Xeon).", "r²SCAN relaxation in VASP, 128 runs (170 atoms): 1,305 to 7,396 s each on 16 vCPUs (AMD EPYC, Intel Xeon).", "HSE06 single point in VASP, 4 runs (170 atoms): 1,923 to 3,424 s each on 16 vCPUs (AMD EPYC, Intel Xeon)."]}